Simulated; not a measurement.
{"formula": "C11H7O3Re", "space_group": "P-1", "property": "band gap", "method": {"name": "HSE06, without phonons or spin–orbit coupling, but for the values that name the coupling", "program": "dft", "known_error": "In our tests on crystals of molecules or rare-gas atoms, HSE06's gap was 2 to 4.6 eV narrower than our G₀W₀'s and 3.8 narrower than one measured band gap, though 0.3 above one edge of absorption."}, "notes": ["The change that spin–orbit coupling makes to the gap is from HSE06 made self-consistent with it.", "Coordinates of k are in the reciprocal axes of the conventional cell."], "values": {"band_gap_eV": 4.61, "gap_type": "direct", "valence_top_at": "zone-boundary point k = (0.5, −0.5, 0.5)", "conduction_bottom_at": "zone-boundary point k = (0.5, −0.5, 0.5)", "least_direct_gap_eV": 4.61, "band_gap_with_spin_orbit_eV": 4.58, "least_direct_gap_with_spin_orbit_eV": 4.58}, "structure": {"cell": {"a": 5.925, "b": 6.709, "c": 12.214, "alpha": 94.84, "beta": 90.42, "gamma": 100.72}, "sites": [["Re", "2i", 0.1657, 0.4628, 0.2885], ["H", "2i", 0.0949, 0.8145, 0.959], ["H", "2i", 0.099, 0.7341, 0.4877], ["H", "2i", 0.1908, 0.4534, 0.9358], ["H", "2i", 0.2513, 0.2123, 0.8999], ["H", "2i", 0.2705, 0.3927, 0.6466], ["H", "2i", 0.4513, 0.9157, 0.0925], ["H", "2i", 0.4622, 0.8769, 0.3664], ["C", "2i", 0.0264, 0.3016, 0.7816], ["C", "2i", 0.0671, 0.7746, 0.7322], ["C", "2i", 0.0992, 0.3319, 0.6721], ["C", "2i", 0.116, 0.3027, 0.8967], ["C", "2i", 0.0958, 0.7936, 0.046], ["C", "2i", 0.0969, 0.7369, 0.3993], ["C", "2i", 0.2116, 0.7907, 0.2237], ["C", "2i", 0.281, 0.8438, 0.114], ["C", "2i", 0.2923, 0.8104, 0.3347], ["C", "2i", 0.3276, 0.3401, 0.3914], ["C", "2i", 0.3453, 0.3653, 0.1743], ["O", "2i", 0.2213, 0.9098, 0.7444], ["O", "2i", 0.4286, 0.2696, 0.4549], ["O", "2i", 0.4569, 0.3167, 0.1031]], "relaxed_in": "r²SCAN+rVV10", "starting_structure": "a measured one from the Crystallography Open Database"}, "ground_state": {"method": "r²SCAN+rVV10", "program": "dft", "energy_above_hull_meV_per_atom": 266, "band_gap_eV": 3.79, "band_gap_with_spin_orbit_eV": 3.76, "magnetic_order": "none"}, "notes_on_the_results": {"notes": ["The remaining notes are on the crystal's structure and ground state.", "Its volume ends 6% smaller than in the measured structure from which it began. The calculation leaves out thermal and zero-point expansion."]}, "run_times": {"this_property": ["HSE06 single point with band energies, 2 runs (44 atoms): 29 s (8 k-points, bands at 2 k-points) and 57 s (18 k-points, bands at 7 k-points) on 16 vCPUs (Intel Xeon).", "HSE06+SOC single point with band energies (44 atoms, 8 k-points, bands at 2 k-points): 1.9 min on 32 vCPUs (Intel Xeon).", "Together these used 82 vCPU-minutes."]}}